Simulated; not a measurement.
{"series": "abstraction by a radical, as the reaction changes (crystal: Ge; face: (001)-2×1; cover of the other sites: Cl; at a surface Sn atom next to Ge)", "what_changes": "the reaction", "about": "These values are gathered from the members' own records, and the series may have further members that aren't given here. A pair of members is compared in the methods that have both. The methods disagree on it if two put it in opposite orders, each by more than any stated margin, and it's otherwise too close to tell if one is within that margin. Signs are counted likewise. A percentage is null where the mean size is within the margin. Agreement between methods doesn't show that they're right.", "quantities": [{"quantity": "the largest rise on the whole way from the reactants to the products, any desorption included, in eV", "methods_and_checks": ["Plane-wave PAW DFT on slabs in the DFT code, with no zero-point terms. A learned potential proposed the structures, r²SCAN+rVV10 converged them, and any other method is a single point on those. This sort of step missed our check against measurements. Against 3 measured activation energies for an H atom to take hydrogen from silicon or diamond, with zero-point terms added and the lowest of our mechanisms for each, r²SCAN+rVV10 was off by 0.15 eV on average (131% of their mean size), and too low in each. Most of that error is diamond's, as silicon has almost no barrier. RPBE has no dispersion term, so can put a state that dispersion binds, as it does a large adsorbed molecule, far too high. The methods' agreement is therefore also counted without it. A value “on a cluster” is a hybrid's on the slab, corrected to the named method on a cluster that is cut from it, and so isn't independent of that hybrid's."], "members": [{"member": "H(g) + Cl* → HCl(g)", "r²SCAN+rVV10": 0.29, "CCSD(T) on a cluster": 0.26, "HSE06-D3(BJ)": 0.3, "rev-vdW-DF2": 0.29, "RPBE": 0.1, "ωB97M-V on a cluster": 0.28}, {"member": "SiH₃(g) + Cl* → SiH₃Cl(g)", "note": "No saddle was found.", "r²SCAN+rVV10": 0.29, "CCSD(T) on a cluster": 0.32, "HSE06-D3(BJ)": 0.37, "rev-vdW-DF2": 0.3, "RPBE": 0.0, "ωB97M-V on a cluster": 0.33}], "agreement": {"margin": 0.03, "all methods but CCSD(T) on a cluster and RPBE and ωB97M-V on a cluster": {"on_each_member's_sign": {"agree": 2, "disagree": 0}, "on_each_pair's_order": {"agree": 0, "disagree": 0, "too_close_to_tell": 1}}, "all methods": {"on_each_member's_sign": {"agree": 1, "disagree": 0, "too_close_to_tell": 1}, "on_each_pair's_order": {"agree": 0, "disagree": 1}}, "HSE06-D3(BJ) against r²SCAN+rVV10": {"on_each_member's_sign": {"agree": 2, "disagree": 0}, "on_each_pair's_order": {"agree": 0, "disagree": 0, "too_close_to_tell": 1}, "mean_difference": 0.045, "mean_absolute_difference_as_percent_of_the_mean_size": 15.5, "mean_absolute_difference_in_changes_between_members_as_percent_of_their_mean_size": null}, "rev-vdW-DF2 against r²SCAN+rVV10": {"on_each_member's_sign": {"agree": 2, "disagree": 0}, "on_each_pair's_order": {"agree": 0, "disagree": 0, "too_close_to_tell": 1}, "mean_difference": 0.005, "mean_absolute_difference_as_percent_of_the_mean_size": 1.7, "mean_absolute_difference_in_changes_between_members_as_percent_of_their_mean_size": null}, "CCSD(T) on a cluster against r²SCAN+rVV10": {"on_each_member's_sign": {"agree": 2, "disagree": 0}, "on_each_pair's_order": {"agree": 0, "disagree": 0, "too_close_to_tell": 1}, "mean_difference": 0.0, "mean_absolute_difference_as_percent_of_the_mean_size": 10.3, "mean_absolute_difference_in_changes_between_members_as_percent_of_their_mean_size": null}, "RPBE against r²SCAN+rVV10": {"on_each_member's_sign": {"agree": 1, "disagree": 0, "too_close_to_tell": 1}, "on_each_pair's_order": {"agree": 0, "disagree": 0, "too_close_to_tell": 1}, "mean_difference": -0.24, "mean_absolute_difference_as_percent_of_the_mean_size": 82.8, "mean_absolute_difference_in_changes_between_members_as_percent_of_their_mean_size": null}, "ωB97M-V on a cluster against r²SCAN+rVV10": {"on_each_member's_sign": {"agree": 2, "disagree": 0}, "on_each_pair's_order": {"agree": 0, "disagree": 0, "too_close_to_tell": 1}, "mean_difference": 0.015, "mean_absolute_difference_as_percent_of_the_mean_size": 8.6, "mean_absolute_difference_in_changes_between_members_as_percent_of_their_mean_size": null}}}, {"quantity": "the reaction energy, in eV", "methods_and_checks": ["Plane-wave PAW DFT on slabs in the DFT code, with no zero-point terms. A learned potential proposed the structures, r²SCAN+rVV10 converged them, and any other method is a single point on those. This sort of step missed our check against measurements. Against 3 measured activation energies for an H atom to take hydrogen from silicon or diamond, with zero-point terms added and the lowest of our mechanisms for each, r²SCAN+rVV10 was off by 0.15 eV on average (131% of their mean size), and too low in each. Most of that error is diamond's, as silicon has almost no barrier. RPBE has no dispersion term, so can put a state that dispersion binds, as it does a large adsorbed molecule, far too high. The methods' agreement is therefore also counted without it. A value “on a cluster” is a hybrid's on the slab, corrected to the named method on a cluster that is cut from it, and so isn't independent of that hybrid's."], "members": [{"member": "H(g) + Cl* → HCl(g)", "r²SCAN+rVV10": -1.13, "CCSD(T) on a cluster": -1.13, "HSE06-D3(BJ)": -1.07, "rev-vdW-DF2": -1.35, "RPBE": -1.47, "ωB97M-V on a cluster": -1.12}, {"member": "SiH₃(g) + Cl* → SiH₃Cl(g)", "r²SCAN+rVV10": -1.24, "CCSD(T) on a cluster": -1.29, "HSE06-D3(BJ)": -1.24, "rev-vdW-DF2": -1.35, "RPBE": -1.45, "ωB97M-V on a cluster": -1.36}], "agreement": {"margin": 0.03, "all methods but CCSD(T) on a cluster and RPBE and ωB97M-V on a cluster": {"on_each_member's_sign": {"agree": 2, "disagree": 0}, "on_each_pair's_order": {"agree": 0, "disagree": 0, "too_close_to_tell": 1}}, "all methods": {"on_each_member's_sign": {"agree": 2, "disagree": 0}, "on_each_pair's_order": {"agree": 0, "disagree": 0, "too_close_to_tell": 1}}, "HSE06-D3(BJ) against r²SCAN+rVV10": {"on_each_member's_sign": {"agree": 2, "disagree": 0}, "on_each_pair's_order": {"agree": 1, "disagree": 0}, "mean_difference": 0.03, "mean_absolute_difference_as_percent_of_the_mean_size": 2.5, "mean_absolute_difference_in_changes_between_members_as_percent_of_their_mean_size": 54.5}, "rev-vdW-DF2 against r²SCAN+rVV10": {"on_each_member's_sign": {"agree": 2, "disagree": 0}, "on_each_pair's_order": {"agree": 0, "disagree": 0, "too_close_to_tell": 1}, "mean_difference": -0.165, "mean_absolute_difference_as_percent_of_the_mean_size": 13.9, "mean_absolute_difference_in_changes_between_members_as_percent_of_their_mean_size": 100.0}, "CCSD(T) on a cluster against r²SCAN+rVV10": {"on_each_member's_sign": {"agree": 2, "disagree": 0}, "on_each_pair's_order": {"agree": 1, "disagree": 0}, "mean_difference": -0.025, "mean_absolute_difference_as_percent_of_the_mean_size": 2.1, "mean_absolute_difference_in_changes_between_members_as_percent_of_their_mean_size": 45.5}, "RPBE against r²SCAN+rVV10": {"on_each_member's_sign": {"agree": 2, "disagree": 0}, "on_each_pair's_order": {"agree": 0, "disagree": 0, "too_close_to_tell": 1}, "mean_difference": -0.275, "mean_absolute_difference_as_percent_of_the_mean_size": 23.2, "mean_absolute_difference_in_changes_between_members_as_percent_of_their_mean_size": 118.2}, "ωB97M-V on a cluster against r²SCAN+rVV10": {"on_each_member's_sign": {"agree": 2, "disagree": 0}, "on_each_pair's_order": {"agree": 1, "disagree": 0}, "mean_difference": -0.055, "mean_absolute_difference_as_percent_of_the_mean_size": 5.5, "mean_absolute_difference_in_changes_between_members_as_percent_of_their_mean_size": 118.2}}}]}